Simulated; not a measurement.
{"property": "core-level binding energies and their shifts (XPS)", "surface": "hydroxylated anatase TiO₂(001), with 4.7 terminal OH per nm²", "species": "What this step leaves on the surface.", "step": "First ligand exchange, on hydroxylated anatase TiO₂(001), with 4.7 terminal OH per nm²: MoO₂Cl₂ binds at O–H and loses Cl as HCl", "equation": "O–H* + MoO₂Cl₂ → O–MoO₂Cl* + HCl", "notation": "A star marks what is bound to the surface.", "molecules": ["MoO₂Cl₂, dichlorodioxomolybdenum", "HCl, hydrogen chloride"], "structure_from": "r²SCAN+rVV10 in our DFT code relaxed it, after a search with a learned potential. In that functional the step's energy is -0.63 eV, where a negative one is downhill. That doesn't show that the step occurs, and the product may have lower forms.", "series": ["Core levels after a step on several surfaces: MoO₂Cl₂ binds at X–H and loses Cl as HCl, changing the surface"], "slab": "The slab was cut from the bulk crystal, with 4 trilayers, of which the lowest 2 are held. Split water has opened every third row of its Ti–O–Ti bridges, at places that were sought with the learned potential PET-MAD and ranked in r²SCAN+rVV10. Its back has the same ending, which is held too. Here its cell has 80 O, 36 Ti, 11 H, Mo and Cl in all, on 1.28 nm², which makes 0.78 of the added species per nm². The spacing of the opened rows is this cell's, and the slab leaves out the real clean face's reconstruction. One OH in six gives no hydrogen bond.", "definition": "A binding energy is the energy that takes one electron out of that atom's core shell, with the other electrons relaxed and the nuclei held, as in the main line of an X-ray photoelectron spectrum (XPS). It counts from the clean face's vacuum level, with the substrate's own lines held where they are on the clean face, as spectra are aligned in practice. A measured spectrum counts from the sample's Fermi level, and so lies several eV lower, so it's the distances between the lines here, the substrate's included, that compare with one. A shift is this line less the other, so that a positive one is a higher binding energy. Its initial-state part is the change in the depth of the shell's Kohn–Sham level without a hole, and its final-state part is the rest, which is negative where the hole is better screened. Satellites, multiplets and vibrations are left out.", "method": "Plane-wave PAW DFT in VASP 6.6.1, in r²SCAN, HSE06 and PBEsol, all on that one structure, with a cutoff of 450 eV, real-space projectors, Gaussian smearing of 0.05 eV, a shifted 2×2 mesh, and the Coulomb kernel cut off across the vacuum. The PAW files are O, Ti_sv, H, Mo_sv and Cl_GW. Each energy is the difference of two self-consistent total energies, with and without the hole (ΔSCF). The hole is spherical and has no spin, and the rest of the core is frozen. The runs have no spin. The electron leaves the slab. Our own classical correction turns the thin slab, with a hole in every cell, into a thick solid with one hole. It treats the hole as a charge in a layered dielectric (after Komsa and Pasquarello, Phys. Rev. Lett. 110, 095505, 2013), whose permittivity is the slab's own answer to a field in r²SCAN. With a hole the bands' fillings are held, with few or no empty bands, so VASP's warnings of too few bands and of their order are expected. The energy is minimised until a step gains under 3 meV, or for at most 16 steps (twice, if those still gain over 30), in PBEsol from the ground state's orbitals, and then in each other functional from the last one's. That aims at the state which grows out of the ground state, though where the hole pulls an empty level down, electrons can drift into it. HSE06 took one point of that mesh, plus r²SCAN's change from there to the whole mesh. Charges are Bader's, from critic2, and count the hole's own. They're only a rough guide to a shift, since a hole makes its atom's basin swell, and the border between two atoms of one element moves easily. So a species' gain of Bader electrons overstates what the hole draws from the slab, most of all where its atom is bonded to the surface. A bond here is a distance within about 0.4 Å of the sum of two covalent radii.", "scale": "", "known_errors": "Our lab check was on OH, water and small molecules on oxides, half of them on TiO₂. r²SCAN missed 14 measured shifts between two lines of one element in one sample by 0.30 eV on average, or 11% of their mean size (HSE06 by 0.31 eV and PBEsol by 0.29 eV), and by 1.1 at most, and had the right sign in 14 of the 14 of 0.2 eV or more. It missed 4 distances between lines of unlike elements by 0.34 eV on average, or 0.16% (HSE06 by 0.26 eV and PBEsol by 0.53 eV), and by 0.5 at most. That met our own marks. It had no case like this one, with such a species on this sort of substrate, so these values' errors may be larger. A transition metal's own line in a compound is less sure: r²SCAN missed 6 measured shifts of Ti, Cr, Fe and Co between gases by 0.45 eV on average, or 18% (HSE06 by 0.30 eV). The scale of Mo and Ti is set in a metallic crystal, and carries over to other materials less well. On such scales r²SCAN's binding energies of gases were off from measurements by -0.1 to +0.1 eV for Sn, -1.2 to -0.3 eV for Ti, -1.1 to -0.3 eV for Cr, +0.3 to +0.4 eV for Fe and +0.2 to +0.9 eV for Co (at most 0.3%), and no other element was tested. A distance between such a line and another element's has that error too, and shifts between like compounds should be surer. On the molecules by which we chose the PAW files, r²SCAN's shifts differed on average from those of all-electron PySCF, whose whole core relaxes, by 0.17 eV for Mo (3%; 4 molecules; 0.04 eV in the final-state part alone), 0.03 eV for O (2%; 8 molecules; 0.05 eV in the final-state part alone), 0.09 eV for Cl (3%; 7 molecules; 0.03 eV in the final-state part alone) and 0.09 eV for Ti (3%; 3 molecules; 0.10 eV in the final-state part alone). In tests on a few insulators and semiconductors, a line moved by 0.03 eV on average and 0.16 at most with the holes twice as far apart, at the same coverage (21 holes, in PBEsol); by 0.03 eV on average and 0.10 at most with a thicker slab (9 holes, in PBEsol); by 0.01 eV on average and 0.08 at most with a finer k-mesh (15 holes, in PBEsol); by 0.03 eV on average and 0.13 at most with a cutoff of 600 eV and exact projectors (9 holes, in r²SCAN). Between our thin slabs of one compound, the distance of the substrate's own lines from each other varies by up to about 0.4 eV (0.7 in SrTiO₃). No shift of a surface species from a free molecule was checked against measurements, and such a one also has the error of the face's vacuum level. The lines are for this coverage, and include the field of the species in the other cells. In three PBEsol tests outside metals, a quarter of the coverage moved a line by 0.14 to 0.37 eV, or 14 to 27% of the species' change to the vacuum level. A line also depends on its structure: bonds 0.02 Å shorter moved one molecule's Hf 4f by 0.22 eV.", "substrate": {"about": "Its own lines are of a hole on one atom near the clean slab's middle, which is only 5 Å under its outermost atoms, moved by their initial-state shifts to the mean of that element's atoms there.", "binding_energy_eV": {"Ti 2p3/2": {"r²SCAN": 463.5, "HSE06": 463.84, "PBEsol": 463.03}, "O 1s": {"r²SCAN": 535.65, "HSE06": 535.76, "PBEsol": 535.69}}, "standard_deviation_of_those_atoms'_levels_in_r²SCAN_eV": {"Ti": 0.06, "O": 0.12}, "electronic_permittivity_in_the_slab's_middle_in_r²SCAN": 5.6, "change_of_the_vacuum_level_from_the_clean_face's_in_r²SCAN_eV": 0.03}, "lines": [{"line": "Mo 3d5/2", "atom": "Mo1", "which_is": "Mo in ClMoO2, bonded to 2 O and Cl, and to 2 O of the surface", "atoms_like_it_with_itself": 1, "bond_lengths_ang": {"O": [1.69, 1.79], "Cl": [2.28], "surface O": [1.85, 2.07]}, "height_over_the_clean_face's_outermost_heavy_atom_ang": 0.7, "doubt": "Its energy was slow to settle, probably as electrons drifted into a level that the hole pulls down. So every functional's value may include some or all of that transfer, and a measured line may be split, or lie higher. The functionals differ by over 1 eV, which is far more than usual.", "binding_energy_eV": {"r²SCAN": 238.28, "HSE06": 239.15, "PBEsol": 237.7}, "shifts": [{"from": "free MoO2Cl2's Mo bonded to 2 O and 2 Cl", "eV": {"r²SCAN": -1.33, "HSE06": -1.12, "PBEsol": -1.44}, "initial-state_part_in_r²SCAN_eV": 0.44, "final-state_part_in_r²SCAN_eV": -1.77}], "in_r²SCAN": {"bader_charge_without_and_with_the_hole_e": [2.65, 2.34], "species'_gain_of_bader_electrons_with_the_hole": 0.58, "correction_for_the_hole's_images_already_included_eV": 2.63}}, {"line": "O 1s", "atom": "O2", "which_is": "O in ClMoO2, bonded to Mo, and to Ti of the surface", "atoms_like_it_with_itself": 1, "bond_lengths_ang": {"Mo": [1.79], "surface Ti": [1.96]}, "height_over_the_clean_face's_outermost_heavy_atom_ang": 0.4, "binding_energy_eV": {"r²SCAN": 536.43, "HSE06": 536.54, "PBEsol": 536.46}, "shifts": [{"from": "the substrate's own line", "eV": {"r²SCAN": 0.78, "HSE06": 0.78, "PBEsol": 0.77}, "initial-state_part_in_r²SCAN_eV": 0.56, "final-state_part_in_r²SCAN_eV": 0.22}, {"from": "free MoO2Cl2's O bonded to Mo", "eV": {"r²SCAN": -1.96, "HSE06": -1.9, "PBEsol": -2.01}, "initial-state_part_in_r²SCAN_eV": -0.38, "final-state_part_in_r²SCAN_eV": -1.58}], "in_r²SCAN": {"bader_charge_without_and_with_the_hole_e": [-0.98, -0.65], "species'_gain_of_bader_electrons_with_the_hole": 0.39, "correction_for_the_hole's_images_already_included_eV": 2.61}}, {"line": "Cl 2p3/2", "atom": "Cl3", "which_is": "Cl in ClMoO2, bonded to Mo", "atoms_like_it_with_itself": 1, "bond_lengths_ang": {"Mo": [2.28]}, "height_over_the_clean_face's_outermost_heavy_atom_ang": 2.4, "binding_energy_eV": {"r²SCAN": 204.67, "HSE06": 204.8, "PBEsol": 204.65}, "shifts": [{"from": "free MoO2Cl2's Cl bonded to Mo", "eV": {"r²SCAN": -1.87, "HSE06": -1.79, "PBEsol": -1.92}, "initial-state_part_in_r²SCAN_eV": -0.51, "final-state_part_in_r²SCAN_eV": -1.36}], "in_r²SCAN": {"bader_charge_without_and_with_the_hole_e": [-0.47, 0.14], "species'_gain_of_bader_electrons_with_the_hole": 0.3, "correction_for_the_hole's_images_already_included_eV": 2.84}}, {"line": "O 1s", "atom": "O4", "which_is": "O in ClMoO2, bonded to Mo", "atoms_like_it_with_itself": 1, "bond_lengths_ang": {"Mo": [1.69]}, "hydrogen_bonds": ["accepted from O, 1.91 Å from the H"], "height_over_the_clean_face's_outermost_heavy_atom_ang": 1.4, "binding_energy_eV": {"r²SCAN": 536.74, "HSE06": 536.88, "PBEsol": 536.74}, "shifts": [{"from": "the substrate's own line", "eV": {"r²SCAN": 1.09, "HSE06": 1.12, "PBEsol": 1.05}, "initial-state_part_in_r²SCAN_eV": 0.83, "final-state_part_in_r²SCAN_eV": 0.26}, {"from": "free MoO2Cl2's O bonded to Mo", "eV": {"r²SCAN": -1.65, "HSE06": -1.57, "PBEsol": -1.73}, "initial-state_part_in_r²SCAN_eV": -0.11, "final-state_part_in_r²SCAN_eV": -1.54}], "in_r²SCAN": {"bader_charge_without_and_with_the_hole_e": [-0.81, -0.53], "species'_gain_of_bader_electrons_with_the_hole": 0.39, "correction_for_the_hole's_images_already_included_eV": 2.66}}, {"line": "O 1s", "atom": "O5", "which_is": "surface O bonded to H and Ti, and to Mo of the species", "atoms_like_it_with_itself": 1, "bond_lengths_ang": {"H": [0.96], "Ti": [1.99], "species Mo": [2.07]}, "height_over_the_clean_face's_outermost_heavy_atom_ang": 0.4, "binding_energy_eV": {"r²SCAN": 537.52, "HSE06": 537.64, "PBEsol": 537.48}, "shifts": [{"from": "the substrate's own line", "eV": {"r²SCAN": 1.86, "HSE06": 1.88, "PBEsol": 1.79}, "initial-state_part_in_r²SCAN_eV": 0.52, "final-state_part_in_r²SCAN_eV": 1.34}], "in_r²SCAN": {"bader_charge_without_and_with_the_hole_e": [-1.26, -0.84], "correction_for_the_hole's_images_already_included_eV": 2.59}}, {"line": "Ti 2p3/2", "atom": "Ti6", "which_is": "surface Ti bonded to 5 O, and to O of the species", "atoms_like_it_with_itself": 1, "bond_lengths_ang": {"O": [1.77, 1.95, 1.97, 2.01, 2.35], "species O": [1.96]}, "height_over_the_clean_face's_outermost_heavy_atom_ang": -1.5, "binding_energy_eV": {"r²SCAN": 463.52, "HSE06": 463.8, "PBEsol": 463.07}, "shifts": [{"from": "the substrate's own line", "eV": {"r²SCAN": 0.02, "HSE06": -0.04, "PBEsol": 0.03}, "initial-state_part_in_r²SCAN_eV": -0.11, "final-state_part_in_r²SCAN_eV": 0.13}], "in_r²SCAN": {"bader_charge_without_and_with_the_hole_e": [2.31, 2.11], "correction_for_the_hole's_images_already_included_eV": 2.38}}, {"line": "O 1s", "atom": "O7", "which_is": "surface O bonded to 2 Ti, and to Mo of the species", "atoms_like_it_with_itself": 1, "bond_lengths_ang": {"Ti": [2.12, 2.35], "species Mo": [1.85]}, "height_over_the_clean_face's_outermost_heavy_atom_ang": -1.1, "binding_energy_eV": {"r²SCAN": 536.09, "HSE06": 536.18, "PBEsol": 536.12}, "shifts": [{"from": "the substrate's own line", "eV": {"r²SCAN": 0.44, "HSE06": 0.42, "PBEsol": 0.44}, "initial-state_part_in_r²SCAN_eV": 0.25, "final-state_part_in_r²SCAN_eV": 0.19}], "in_r²SCAN": {"bader_charge_without_and_with_the_hole_e": [-1.09, -0.72], "correction_for_the_hole's_images_already_included_eV": 2.55}}, {"line": "Ti 2p3/2", "atom": "Ti8", "which_is": "surface Ti bonded to 6 O", "atoms_like_it_with_itself": 1, "bond_lengths_ang": {"O": [1.81, 1.92, 1.95, 1.99, 2.0, 2.12]}, "height_over_the_clean_face's_outermost_heavy_atom_ang": -1.5, "binding_energy_eV": {"r²SCAN": 463.49, "HSE06": 463.8, "PBEsol": 463.03}, "shifts": [{"from": "the substrate's own line", "eV": {"r²SCAN": -0.01, "HSE06": -0.04, "PBEsol": -0.01}, "initial-state_part_in_r²SCAN_eV": -0.12, "final-state_part_in_r²SCAN_eV": 0.11}], "in_r²SCAN": {"bader_charge_without_and_with_the_hole_e": [2.33, 2.13], "correction_for_the_hole's_images_already_included_eV": 2.36}}], "agreement_of_the_functionals": {"shifts_whose_sign_they_agree_on": 8, "shifts_whose_sign_they_disagree_on": 0, "other_shifts_within_0.1_eV_of_zero_in_one_or_more": 2, "their_mean_span": "0.10 eV, or 9% of the shifts' mean size"}, "clean_face's_top_atoms'_binding_energies_in_r²SCAN_eV": ["O bonded to H and Ti, 0.1 Å deep: 536.17", "O bonded to H and Ti, 0.1 Å deep: 536.97", "Ti bonded to 5 O, 1.7 Å deep: 463.21", "O bonded to 2 Ti, 0.9 Å deep: 535.73", "O bonded to 3 Ti, 1.9 Å deep: 535.79", "O bonded to 3 Ti, 3.5 Å deep: 535.63"], "structure": {"about": "In Å, with z along the outward normal. The atoms with lines are numbered, and the rest of the species and the slab's nearest atoms follow.", "cell_ang": [[11.325, 0.0, 0.0], [0.0, 11.325, 0.0], [0.0, 0.0, 24.0]], "atoms": ["Mo1 0.00 0.00 0.00", "O2 -0.16 -1.76 -0.30", "Cl3 -1.53 0.19 1.68", "O4 1.54 0.23 0.64", "O5 -0.41 2.00 -0.33", "Ti6 -0.09 -2.09 -2.23", "O7 -0.01 0.23 -1.84", "Ti8 -0.11 2.30 -2.27", "H -0.73 2.66 0.30", "O -0.11 -3.82 -1.91", "O -0.09 4.06 -1.83", "H 2.91 1.30 -0.16", "O -1.98 2.19 -2.73", "O 1.79 2.18 -2.68", "O 1.80 -1.90 -2.66", "O -2.00 -1.84 -2.65", "O -0.09 2.02 -4.26", "O -0.10 -1.83 -4.23", "O 3.66 1.35 -0.78", "H 3.93 -0.18 -0.81", "Ti -2.00 1.97 -4.66", "Ti 1.79 1.97 -4.66", "Ti 1.79 -1.78 -4.65", "Ti -1.98 -1.76 -4.67", "O 4.02 -1.18 -0.87", "H -3.91 0.42 -0.72", "Ti -0.10 5.75 -2.52", "O -3.80 1.41 -0.79"]}, "run_times": ["the ground state of a slab in VASP, in PBEsol and then r²SCAN, with its answer to a field (129 atoms): 1,352 s on 16 vCPUs (AMD EPYC).", "the ground state of a slab in VASP, in PBEsol and then r²SCAN and then HSE06 (129 atoms): 2,739 s on 16 vCPUs (Intel Xeon).", "a core hole of a slab in VASP, in PBEsol and then r²SCAN, 8 runs (129 atoms): 853 to 1,122 s each on 16 vCPUs (AMD EPYC, Intel Xeon).", "a core hole of a slab in VASP, in PBEsol and then r²SCAN and then HSE06, 8 runs (129 atoms): 1,811 to 2,828 s each on 16 vCPUs (AMD EPYC, Intel Xeon)."]}